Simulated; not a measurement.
{"series": "Loss of NH2 from Sn(NH2)ₙMe₄₋ₙ as a radical, in the gas", "what_changes": "the number of NH2 ligands, n", "about": "These values are gathered from the members' own records, and the series may have further members that aren't given here. A pair of members is compared in the methods that have both. The methods disagree on it if two put it in opposite orders, each by more than any stated margin, and it's otherwise too close to tell if one is within that margin. Signs are counted likewise. A percentage is null where the mean size is within the margin. Agreement between methods doesn't show that they're right.", "quantities": [{"quantity": "the reaction's enthalpy at 298 K, in kJ/mol", "methods_and_checks": ["Single points, in Gaussian bases, on PBE0-D3(BJ) structures, with shared vibrational and spin–orbit terms. CCSD(T) is in a triple-zeta basis, with MP2's correction to quadruple zeta. A member may never have been made. The check that follows covers only the members that are marked as within it. On 36 measured main-group bond enthalpies (nearly all to H, halogens or alkyls, and none of them to Ga or In), ωB97M-V is off by a mean of 10 kJ/mol (3.1%), and passes the marks that were set beforehand."], "members": [{"member": "SnMe3(NH2)", "ωB97M-V": 324.4, "PBE0-D3(BJ)": 312.5, "r²SCAN-D4": 301.5, "ωB97M(2)": 330.4, "CCSD(T)": 325.5}, {"member": "SnMe2(NH2)2", "ωB97M-V": 316.5, "PBE0-D3(BJ)": 302.9, "r²SCAN-D4": 289.4, "ωB97M(2)": 323.3, "CCSD(T)": 318.3}, {"member": "SnMe(NH2)3", "ωB97M-V": 312.2, "PBE0-D3(BJ)": 297.1, "r²SCAN-D4": 281.7, "ωB97M(2)": 319.3, "CCSD(T)": 314.5}, {"member": "Sn(NH2)4", "ωB97M-V": 307.3, "PBE0-D3(BJ)": 290.6, "r²SCAN-D4": 273.3, "ωB97M(2)": 314.6, "CCSD(T)": 310.2}], "agreement": {"margin": 4.0, "all methods": {"on_each_member's_sign": {"agree": 4, "disagree": 0}, "on_each_pair's_order": {"agree": 5, "disagree": 0, "too_close_to_tell": 1}}, "PBE0-D3(BJ) against ωB97M-V": {"on_each_member's_sign": {"agree": 4, "disagree": 0}, "on_each_pair's_order": {"agree": 6, "disagree": 0}, "mean_difference": -14.3, "mean_absolute_difference_as_percent_of_the_mean_size": 4.5, "mean_absolute_difference_in_changes_between_members_as_percent_of_their_mean_size": 28.6}, "r²SCAN-D4 against ωB97M-V": {"on_each_member's_sign": {"agree": 4, "disagree": 0}, "on_each_pair's_order": {"agree": 6, "disagree": 0}, "mean_difference": -28.6, "mean_absolute_difference_as_percent_of_the_mean_size": 9.1, "mean_absolute_difference_in_changes_between_members_as_percent_of_their_mean_size": 66.0}, "ωB97M(2) against ωB97M-V": {"on_each_member's_sign": {"agree": 4, "disagree": 0}, "on_each_pair's_order": {"agree": 5, "disagree": 0, "too_close_to_tell": 1}, "mean_difference": 6.8, "mean_absolute_difference_as_percent_of_the_mean_size": 2.2, "mean_absolute_difference_in_changes_between_members_as_percent_of_their_mean_size": 7.6}, "CCSD(T) against ωB97M-V": {"on_each_member's_sign": {"agree": 4, "disagree": 0}, "on_each_pair's_order": {"agree": 5, "disagree": 0, "too_close_to_tell": 1}, "mean_difference": 2.03, "mean_absolute_difference_as_percent_of_the_mean_size": 0.6, "mean_absolute_difference_in_changes_between_members_as_percent_of_their_mean_size": 10.6}}}, {"quantity": "the length of the bond that breaks, in Å", "methods_and_checks": ["Relaxed in PBE0-D3(BJ), in the DFT code. On 33 measured gas-phase bond lengths, PBE0-D3(BJ) is off by a mean of 0.009 Å (0.5%), and passes the marks that were set beforehand."], "members": [{"member": "SnMe3(NH2)", "PBE0-D3(BJ)": 2.046}, {"member": "SnMe2(NH2)2", "PBE0-D3(BJ)": 2.045}, {"member": "SnMe(NH2)3", "PBE0-D3(BJ)": 2.032}, {"member": "Sn(NH2)4", "PBE0-D3(BJ)": 2.022}]}]}